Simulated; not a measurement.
{"formula": "BaLa2Ti3O10", "space_group": "Cmcm", "property": "dielectric response", "method": {"name": "r²SCAN perturbation theory, at 0 K", "program": "dft", "known_error": "In our tests against measurements, in r²SCAN, electronic permittivities under 5, in transition metals' compounds, were typically 10% off (4 crystals), and static ones over 40 were from 6 to 130% too high, the largest worst (8, mostly measured at room temperature)."}, "notes": ["The indices and the reflectance, at normal incidence, hold well below the gap and above the vibrations, and the polarisability is by Clausius and Mossotti's relation. A single permittivity is a mean over directions, and the single index and the reflectance follow from the mean electronic permittivity. The principal indices are listed lowest first, and the birefringence is their spread.", "Tensors have x along a and y in the plane of a and b, and a Born tensor is that of the atom at its site's listed position, with a row for each direction of the field. An element's sites are numbered in the structure's order.", "The listed frequencies are harmonic, at Γ and transverse, with each degenerate set given once. Stability away from Γ wasn't calculated.", "The remaining notes are on the crystal's structure and ground state.", "The gap in r²SCAN is typically 20 to 30% too narrow, by our tests."], "values": {"static_permittivity": 76.6, "electronic_permittivity": 4.98, "ionic_permittivity": 71.6, "refractive_index": 2.23, "principal_refractive_indices": [2.166, 2.257, 2.274], "birefringence": 0.108, "reflectance_below_the_gap": 0.145, "electronic_polarisability_Å3_per_formula_unit": 29.0, "static_permittivity_tensor": [[82.3, 0, 0], [0, 27.0, 0], [0, 0, 120]], "electronic_permittivity_tensor": [[5.09, 0, 0], [0, 4.69, 0], [0, 0, 5.17]], "born_charges_e": [{"site": "Ba", "mean": 2.99, "tensor": [[2.5, 0, 0], [0, 3.48, 0], [0, 0, 2.99]]}, {"site": "La1", "mean": 4.09, "tensor": [[4.53, 0, 0], [0, 3.75, 0], [0, 0, 3.98]]}, {"site": "La2", "mean": 4.1, "tensor": [[4.47, 0, 0], [0, 3.24, 0], [0, 0, 4.6]]}, {"site": "Ti1", "mean": 6.08, "tensor": [[6.68, 0, 0], [0, 5.13, -0.02], [0, -0.1, 6.44]]}, {"site": "Ti2", "mean": 5.43, "tensor": [[5.46, 0, 0], [0, 4.97, 0.28], [0, 0, 5.87]]}, {"site": "O1", "mean": -3.01, "tensor": [[-5.35, 0, 0], [0, -1.65, 0.12], [0, 0.06, -2.04]]}, {"site": "O2", "mean": -2.88, "tensor": [[-1.78, 0, 0], [0, -1.67, 0], [0, 0, -5.18]]}, {"site": "O3", "mean": -2.9, "tensor": [[-2.49, 0, 0], [0, -1.85, 0], [0, 0, -4.35]]}, {"site": "O4", "mean": -3.06, "tensor": [[-2.3, 0, 0], [0, -1.75, 0], [0, 0, -5.11]]}, {"site": "O5", "mean": -2.84, "tensor": [[-2.6, 0, 0], [0, -3.49, -0.27], [0, -0.39, -2.43]]}, {"site": "O6", "mean": -2.45, "tensor": [[-1.47, 0, 0], [0, -4.08, -0.25], [0, -0.5, -1.82]]}, {"site": "O7", "mean": -2.84, "tensor": [[-4.52, 0, 0], [0, -1.74, 0.08], [0, -0.02, -2.28]]}], "infrared_active_frequencies_cm-1": [68, 72, 80, 87, 88, 94, 109, 126, 151, 158, 169, 179, 186, 188, 207, 208, 217, 224, 231, 232, 264, 277, 287, 292, 298, 302, 330, 337, 340, 367, 392, 399, 445, 471, 494, 496, 512, 513, 545, 549, 552, 585, 644, 784, 827], "permittivity_that_each_adds": [18.2, 0.82, 4.62, 8.61, 0.16, 1.05, 1.41, 12.2, 2.45, 3.27, 5.78, 0.04, 0.66, 3.84, 0.01, 0.1, 0.01, 1.27, 1.61, 0.14, 0.17, 1.58, 0.0, 0.5, 0.64, 0.0, 0.0, 0.01, 0.0, 0.15, 0.51, 0.03, 0.53, 0.1, 0.01, 0.0, 0.05, 0.09, 0.22, 0.19, 0.0, 0.48, 0.04, 0.0, 0.1], "other_optical_frequencies_cm-1": [63, 64, 66, 93, 95, 102, 116, 119, 128, 148, 152, 159, 159, 170, 198, 224, 227, 230, 235, 257, 262, 281, 288, 294, 295, 299, 308, 321, 328, 330, 330, 359, 370, 374, 459, 461, 473, 506, 513, 517, 522, 524, 525, 656, 670, 757, 793, 879], "highest_polar_longitudinal_frequency_cm-1": 880}, "structure": {"cell": {"a": 3.914, "b": 28.37, "c": 7.679}, "sites": [["Ba", "4c", 0, 0.2589, 0.25], ["La", "4c", 0, 0.4266, 0.25], ["La", "4c", 0, 0.579, 0.25], ["Ti", "4a", 0, 0, 0], ["Ti", "8f", 0, 0.1473, 0.5039], ["O", "4b", 0, 0.5, 0], ["O", "4c", 0, 0.1456, 0.25], ["O", "4c", 0, 0.875, 0.25], ["O", "4c", 0, 0.9865, 0.25], ["O", "8f", 0, 0.0669, 0.0424], ["O", "8f", 0, 0.2081, 0.5433], ["O", "8f", 0, 0.367, 0.0064]], "relaxed_in": "r²SCAN", "starting_structure": "a calculated one from the Materials Project"}, "ground_state": {"method": "r²SCAN", "program": "dft", "energy_above_hull_meV_per_atom": 0, "magnetic_order": "none"}, "notes_on_the_results": {"notes": ["Of the 71.6 that the ions add to the mean permittivity, 18.2 comes from the vibration at 68 cm⁻¹ (kinetic energy 50% La, 23% Ba and 22% O), 12.2 from that at 126 cm⁻¹ (63% Ti and 26% O) and 8.61 from that at 87 cm⁻¹ (44% Ba and 38% O). The polar vibrations' mean frequency, weighted by what each adds and taken over inverse squares, is 97 cm⁻¹.", "The lowest optical vibration's kinetic energy is 89% Ba, and the highest one's 74% O and 26% Ti.", "The structure's symmetry forbids piezoelectricity.", "The remaining notes are on the crystal's structure and ground state.", "The crystal's relaxation began in space group Cmc2_1 with 32 atoms in the primitive cell, and ended within 0.03 Å of the higher symmetry of space group Cmcm."]}, "run_times": {"this_property": ["r²SCAN DFPT Γ-point phonons, permittivity and Born charges with their ground state (32 atoms, 60 k-points, further k-points of its own for the field's response): 5.4 min on 16 vCPUs (Intel Xeon)."]}}